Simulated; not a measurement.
{"formula": "ZnSc2VO6", "space_group": "P1", "property": "magnetic ground state among collinear orders", "method": {"name": "r²SCAN+U (U = 1 eV on V)", "program": "dft", "known_error": "On oxides and halides with a U in our tests, it told rightly whether a magnet has a net moment or is an antiferromagnet in 158 of 184, missed measured ordered moments by 0.3 μB on average, and gave an order to 10 of 11 that really have none. Its competing phases and elements may have used one too. Put on one zero, their energies agreed within 0.13 meV per atom in nine of ten, but about one magnetic run in fifty ended in another state."}, "notes": ["The moments are spins alone, and a site's is that within a sphere whose radius is about 0.4 of its atom's shortest bond.", "A label such as O4 counts that element's sites, in the structure's order.", "A U can give moments to a compound with one d electron that really has none, as it does the metal SrVO₃, and VO₂, whose ions really pair."], "caution": "Some of these results are doubtful; see the notes after them.", "values": {"magnetic_order": "ferromagnetic", "kind_of_order_is_decided_in_this_method": true, "net_moment_μB_per_formula_unit": 1.0, "magnetisation_T": 0.11, "site_moments_μB": {"V": 0.75, "O4": -0.05}, "list_of_orders": [{"order": "parallel spins", "energy_meV_per_magnetic_atom": 0}, {"order": "spins opposed in half of the V–V pairs at 5.16 Å, half at 5.20 Å, half at 5.54 Å and none at 5.57 Å", "energy_meV_per_magnetic_atom": 1.1}, {"order": "spins opposed in none of the V–V pairs at 5.16 Å, none at 5.20 Å, all at 5.54 Å and all at 5.57 Å", "energy_meV_per_magnetic_atom": 1.2}, {"order": "spins opposed in none of the V–V pairs at 5.16 Å, all at 5.20 Å, half at 5.54 Å and none at 5.57 Å", "energy_meV_per_magnetic_atom": 1.5}, {"order": "spins opposed in all of the V–V pairs at 5.16 Å, all at 5.20 Å, none at 5.54 Å and all at 5.57 Å", "energy_meV_per_magnetic_atom": 1.5}]}, "structure": {"cell": {"a": 5.155, "b": 5.199, "c": 5.548, "alpha": 91.34, "beta": 117.37, "gamma": 119.05}, "sites": [["Zn", "1a", 0, 0, 0], ["Sc", "1a", 0.4538, 0.2141, 0.6668], ["Sc", "1a", 0.467, 0.7329, 0.1753], ["V", "1a", 0.0479, 0.5213, 0.5556], ["O", "1a", 0.2429, 0.7928, 0.3738], ["O", "1a", 0.2501, 0.9145, 0.8585], ["O", "1a", 0.5307, 0.6151, 0.8437], ["O", "1a", 0.6171, 0.4392, 0.3787], ["O", "1a", 0.9596, 0.3259, 0.8484], ["O", "1a", 0.9642, 0.1485, 0.358]], "relaxed_in": "r²SCAN+U (U = 1 eV on V)", "starting_structure": "a calculated one from the Alexandria database"}, "ground_state": {"method": "r²SCAN+U", "program": "dft", "energy_above_hull_meV_per_atom": 45}, "notes_on_the_results": {"notes": ["By their coarse meshes of k-points, the list's energies can be several meV off.", "This is the lowest state found from ten collinear starts. The list's distances and energies, per V, are from rougher runs with fewer k-points, on the structure relaxed from parallel spins. With the full k-points, and relaxed only where that promised a gain, the best other state of short period lies 1.2 meV per V higher. An order that turns over less often, as with two layers up and two down, lies closer to parallel spins, at +1.1 meV per V with the full k-points, but isn't counted as the best other state. The list leaves out further states, from +1.6 up.", "The electrons with a U may settle in several states, and this is the lowest that a search found in this cell."]}}